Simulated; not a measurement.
{"stack_from_the_bottom_up": "Cu(001) | about 7.5 O atoms per nm² | Cu(001)", "subject": "The electrical resistance and the adhesion of a join that holds foreign atoms, such as an etch, a precursor or the air leaves, as at the floor of a via in a chip's wiring.", "series": ["Conductors on both sides of about 7.5 O atoms per nm² (what changes is the conductor)", "O between two crystals of Cu(001) (what changes is its amount)", "About 7.5 foreign atoms per nm² between two crystals of Cu(001) (what changes is their element)"], "method": {"structure": "Plane-wave PAW r²SCAN in our DFT code, at 0 K, with a smooth cutoff centred on 540 eV and no spin–orbit coupling. The slab has 130 atoms and 58 Å², with vacuum beyond it and a dipole correction. Its crystals share one plane lattice, at which each bulk was relaxed along the normal. Each lead's outer planes keep that bulk's spacing, and the upper ones move as one block. The rest was relaxed with 16 k-points in the plane and 0.2 eV of Gaussian smearing, without spin.", "search": "The learned potentials PET-MAD-XS and PET-MAD proposed forms, in 810 relaxations and short anneals. Those varied each crystal's translation and twin, the foreign atoms' places, and the number of each lead's atoms at its face (by whole formula units), which come from or go to its bulk. 4 of 4 independent searches ended within 0.01 J/m² of PET-MAD's lowest. r²SCAN relaxed 12 forms, and the lowest that kept both leads' crystals whole is given. The faces, their orientation and the repeat were chosen, and the foreign atoms were kept at the join and from forming a gas's molecules, so their loss wasn't tried.", "resistance": "Landauer transmission at zero bias between two semi-infinite perfect crystals, from plane-wave PAW DFT in our DFT code, in r²SCAN, PBEsol and LAK (the meta-GGA of Lebeda, Aschebrock and Kümmel), all on one structure. The junction's potential comes from a slab of 220 atoms, with about 15 Å or more of each crystal, k-points that span 38 Å or more, a Gaussian smearing of 0.1 eV and no search for lower electronic states. Each crystal's potential comes from a bulk run of its own. The plane waves fade out smoothly around 540 eV in r²SCAN, 510 eV in PBEsol and 570 eV in LAK. The conductance per area, G, is averaged over the electrons' energies at 300 K, with the atoms at rest, and is summed over 74 inequivalent k-points in r²SCAN, on a fixed mesh of 12×12. With G₁ and G₂ the perfect crystals' ballistic conductances, the specific resistance is 1/G − (1/G₁ + 1/G₂)/2, a formula that takes the arriving electrons' directions to be randomised. 1 fΩ m² is 10⁻¹⁵ Ω m².", "adhesion": "The work of separation is the least that was found for a cut at the join, with the foreign atoms free to take any place on either face, so a fast crack may need more. The leads' atoms only relax after each such move, though that can rebuild a face. None comes from or goes to the bulk on parting, so the faces keep any vacancies of the join. The potentials relaxed 696 partings, and r²SCAN their best 6. Those came from two independent searches, whose works agreed within 0.01 J/m². They tried other places for the foreign atoms only in cuts that ran among them or within about a plane of the nearest, though then from any depth, and only relaxed the other cuts. Each half keeps the stack's plane lattice, and was shaken and relaxed by r²SCAN, with no other search for reconstructions. The energies are single points with 30 k-points and 0.15 eV of smearing, extrapolated to none, each with a search for lower electronic states, which tries other magnetic orders in r²SCAN only. PBEsol and RPBE use r²SCAN's structures, scaled evenly to their own mean volume of the two leads."}, "checks_and_errors": {"resistance": "This method missed its lab check. On sharp joins of 27 pairs of elemental metals, the main method differed from the resistances measured in cold, mostly sputtered multilayers by a factor of 1.8 on average, with 16 too high, and several off by over threefold. A magnet counted by a quarter of the sum of its two spins' resistances. Without the 4 pairs that mix most in those samples the mean factor was 1.6. Where two pairs' measurements differ by over 75%, it ordered them rightly 83% of the time. Through a layer of h-BN it was many orders of magnitude under the one measurement, whose transferred sheet may not have been in clean contact. We found no usable measurement for a conducting liner, a residue or a compound's join. As a second code, SIESTA with TBtrans repeated 88 of our smaller junctions in PBEsol, on the same structures and by the same formula. Of those, 53 had a liner or residue, and 81 were drawn at random. It gave no result on 2 more. It hadn't finished 2 more. Our DFT code's whole resistance differed from SIESTA's by a median 1.9%, and by at most 17%.", "adhesion": "Works of adhesion missed our lab check, on 12 similar pairs, nearly all with Cu. Clean cells at 0 K differed from the measurements, most of which were made hot, by 99% of their size on average (10 too high).", "our_tests_of_these_stacks": "In 12 stacks, longer leads with refined k-points moved the resistance by under 4%, but by 9% through graphene. In eight, denser k-points moved the work by under 1%. The structure is far less sure. Nearly tied forms have differed twofold in resistance. In ten such joins a repeat of 1.6 to 2 times the area, with nearly the same amount, changed the resistance by a median 11% and by up to 33%. It changed the work by a median 11% and by up to 43%, except that the weakest join's doubled. Those changes include any misses of the searches. In 12 drawn at random, a search of twice the effort from another seed ended over 0.01 J/m² lower twice and higher twice, by up to 0.09 J/m² (about 4% of a typical work). ", "limits": "A join with foreign atoms is in the lowest form that was found with the conductors' faces free to rearrange, and not as a process would leave it. Leads of one conductor are aligned or twinned, so their clean join has no ordinary grain boundary and little or no resistance, whereas two conductors' has its own. The repeat is too small for wide islands. Semilocal functionals can make an oxide or a halide conduct too well."}, "layers_in_r²SCAN": {"lower Cu": {"crystal": "fcc", "surface_cells": 9, "principal_strains_in_the_plane_percent": [0.0, 0.0], "strain_along_the_normal_percent": 0.0}, "O": {"atoms": {"O": 4}, "atoms_per_nm2": 7.0, "range_of_their_heights_A": 0.77}, "upper Cu": {"crystal": "fcc", "surface_cells": 9, "principal_strains_in_the_plane_percent": [0.0, 0.0], "strain_along_the_normal_percent": 0.0, "least_angle_between_its_closest_rows_and_those_of_the_crystal_below_deg": 0}, "the_conductor's_atoms_at_the_join_beyond_two_perfect_faces": 0}, "resistance": {"by_method": {"r²SCAN": {"specific_resistance_fOhm_m2": 0.881, "conductance_per_fOhm_m2": 0.5616, "perfect_crystal's_ballistic_conductance_per_fOhm_m2": 1.11, "percent_of_channels_reflected": 49.5, "change_in_the_resistance_on_every_other_k_point_percent": 0.9}, "PBEsol": {"specific_resistance_fOhm_m2": 0.833, "conductance_per_fOhm_m2": 0.5776, "perfect_crystal's_ballistic_conductance_per_fOhm_m2": 1.11, "percent_of_channels_reflected": 48.1, "change_in_the_resistance_on_every_other_k_point_percent": 1.1}, "LAK": {"specific_resistance_fOhm_m2": 0.904, "conductance_per_fOhm_m2": 0.5537, "perfect_crystal's_ballistic_conductance_per_fOhm_m2": 1.11, "percent_of_channels_reflected": 50.0, "change_in_the_resistance_on_every_other_k_point_percent": 0.2}}, "range_across_methods_as_percent_of_their_mean": 8.1, "what_it_adds_to_a_via_of_10_by_10_nm_in_r²SCAN_ohm": 8.81}, "adhesion": {"the weakest cut": {"work_of_separation_J_m2": {"r²SCAN": 1.55, "PBEsol": 1.6, "RPBE": 0.78}, "O_atoms_on_each_half": {"lower": 2, "upper": 2}, "outer_layers_of_each_relaxed_half_ending_at_its_face": {"lower": "9 Cu / 9 Cu + 2 O (over 0.9 Å)", "upper": "9 Cu / 9 Cu + 2 O (over 0.9 Å)"}, "work_functions_of_the_parted_faces_in_r²SCAN_eV": {"lower half": 4.86, "upper half": 4.86}}}, "other_low_forms": [{"r²SCAN_energy_over_the_given_form_J_m2": 0.021, "r²SCAN_specific_resistance_fOhm_m2": 0.975}, {"r²SCAN_energy_over_the_given_form_J_m2": 0.043, "r²SCAN_specific_resistance_fOhm_m2": 1.04}], "with_copper_for_comparison": {"Cu(111) | about 7.5 O atoms per nm² | Cu(111)": {"specific_resistance_fOhm_m2": {"r²SCAN": 1.27, "PBEsol": 1.19, "LAK": 1.32}, "work_of_separation_J_m2": {"r²SCAN": 1.55, "PBEsol": 1.49, "RPBE": 0.67}}}, "bonds_and_charges_in_r²SCAN": {"O": {"its_atoms": {"O": {"atoms": 4, "mean_bader_charge_e": -1.13}}, "their_neighbours": {"O-O": {"shortest_A": 2.71}, "O-Cu": {"shortest_A": 1.99, "within_2.38_A": {"for_each_atom": 6.0, "mean_A": 2.08}}}, "the_leads'_atoms_that_it_touches_beyond_that_range": {"Cu": {"atoms": 13, "mean_bader_charge_e": 0.31}}}, "the leads' deeper relaxed planes": {"lower Cu": {"Cu": {"atoms": 27, "mean_bader_charge_e": 0.01}}, "upper Cu": {"Cu": {"atoms": 27, "mean_bader_charge_e": 0.0}}}, "net_bader_charge_e_per_nm2": {"O": -7.9}}, "notes": ["From the bottom up, the repeat's layers of atoms around the O are 9 Cu / 9 Cu + 2 O (over 0.8 Å) / 2 O / 9 Cu / 9 Cu, with 2.0, 1.3, 0.9 and 1.8 Å between their mean heights. The plane there that the fewest bonds between the leads' atoms cross has 43% as many as in the lower crystal, counting a bond as fading from 2.6 to 2.91 Å.", "On parting, 3 Cu of the leads moved by over 1 Å (up to 1.4), and the work includes whatever that rebuilding gains."], "structure": {"about": "The relaxed slab. Its first 27 atoms and its next 27 are perfect crystal, which the lower and the upper lead continue.", "cell_A": [[7.5851, 0.0, 0.0], [0.0, 7.5851, 0.0], [0.0, 0.0, 38.0]], "atoms_A": [["Cu", 1.264, 1.264, 10.076], ["Cu", 1.264, 3.793, 10.076], ["Cu", 1.264, 6.321, 10.076], ["Cu", 3.793, 1.264, 10.076], ["Cu", 3.793, 3.793, 10.076], ["Cu", 3.793, 6.321, 10.076], ["Cu", 6.321, 1.264, 10.076], ["Cu", 6.321, 3.793, 10.076], ["Cu", 6.321, 6.321, 10.076], ["Cu", 0.0, 0.0, 8.288], ["Cu", 0.0, 2.528, 8.288], ["Cu", 0.0, 5.057, 8.288], ["Cu", 2.528, 0.0, 8.288], ["Cu", 2.528, 2.528, 8.288], ["Cu", 2.528, 5.057, 8.288], ["Cu", 5.057, 0.0, 8.288], ["Cu", 5.057, 2.528, 8.288], ["Cu", 5.057, 5.057, 8.288], ["Cu", 6.321, 6.321, 6.5], ["Cu", 6.321, 1.264, 6.5], ["Cu", 6.321, 3.793, 6.5], ["Cu", 1.264, 6.321, 6.5], ["Cu", 1.264, 1.264, 6.5], ["Cu", 1.264, 3.793, 6.5], ["Cu", 3.793, 6.321, 6.5], ["Cu", 3.793, 1.264, 6.5], ["Cu", 3.793, 3.793, 6.5], ["Cu", 1.261, 2.528, 26.858], ["Cu", 1.261, 5.057, 26.858], ["Cu", 1.261, 0.0, 26.858], ["Cu", 3.789, 2.528, 26.858], ["Cu", 3.789, 5.057, 26.858], ["Cu", 3.789, 0.0, 26.858], ["Cu", 6.318, 2.528, 26.858], ["Cu", 6.318, 5.057, 26.858], ["Cu", 6.318, 0.0, 26.858], ["Cu", 2.525, 3.793, 28.646], ["Cu", 2.525, 6.321, 28.646], ["Cu", 2.525, 1.264, 28.646], ["Cu", 5.054, 3.793, 28.646], ["Cu", 5.054, 6.321, 28.646], ["Cu", 5.054, 1.264, 28.646], ["Cu", -0.003, 3.793, 28.646], ["Cu", -0.003, 6.321, 28.646], ["Cu", -0.003, 1.264, 28.646], ["Cu", 3.789, 5.057, 30.434], ["Cu", 3.789, 0.0, 30.434], ["Cu", 3.789, 2.528, 30.434], ["Cu", 6.318, 5.057, 30.434], ["Cu", 6.318, 0.0, 30.434], ["Cu", 6.318, 2.528, 30.434], ["Cu", 1.261, 5.057, 30.434], ["Cu", 1.261, 0.0, 30.434], ["Cu", 1.261, 2.528, 30.434], ["Cu", 6.335, 6.552, 17.191], ["Cu", 2.509, 1.264, 17.69], ["Cu", 6.335, 3.562, 17.191], ["Cu", 1.264, 6.562, 17.332], ["Cu", 5.056, 1.264, 17.546], ["Cu", 1.264, 3.551, 17.332], ["Cu", 3.778, 6.552, 17.19], ["Cu", 0.017, 1.264, 17.69], ["Cu", 3.778, 3.562, 17.19], ["Cu", 5.057, 5.057, 15.483], ["Cu", 5.057, 0.03, 15.397], ["Cu", 5.057, 2.499, 15.397], ["Cu", 0.004, 5.057, 15.476], ["Cu", 0.017, 0.033, 15.439], ["Cu", 0.017, 2.495, 15.439], ["Cu", 2.524, 5.057, 15.476], ["Cu", 2.511, 0.033, 15.439], ["Cu", 2.511, 2.495, 15.439], ["Cu", 3.787, 3.799, 13.674], ["Cu", 3.787, 6.315, 13.674], ["Cu", 3.783, 1.264, 13.632], ["Cu", 6.327, 3.799, 13.674], ["Cu", 6.326, 6.315, 13.674], ["Cu", 6.331, 1.264, 13.632], ["Cu", 1.264, 3.8, 13.672], ["Cu", 1.264, 6.314, 13.672], ["Cu", 1.264, 1.264, 13.636], ["Cu", 2.527, 2.536, 11.865], ["Cu", 2.528, 5.057, 11.872], ["Cu", 2.526, 7.577, 11.865], ["Cu", 5.057, 2.535, 11.873], ["Cu", 5.057, 5.057, 11.878], ["Cu", 5.057, -0.007, 11.873], ["Cu", 0.002, 2.536, 11.865], ["Cu", 0.0, 5.057, 11.872], ["Cu", 0.002, 7.577, 11.865], ["Cu", 3.756, 5.057, 19.779], ["Cu", 3.729, 0.063, 19.657], ["Cu", 3.729, 2.465, 19.657], ["Cu", 6.349, 5.057, 19.78], ["Cu", 6.379, 0.064, 19.656], ["Cu", 6.38, 2.465, 19.656], ["Cu", 1.26, 5.056, 19.652], ["Cu", 1.262, 0.05, 19.63], ["Cu", 1.262, 2.478, 19.63], ["Cu", 5.053, 6.329, 21.546], ["Cu", 5.054, 1.264, 21.486], ["Cu", 5.053, 3.785, 21.546], ["Cu", 0.015, 6.331, 21.47], ["Cu", -0.006, 1.264, 21.465], ["Cu", 0.015, 3.783, 21.47], ["Cu", 2.506, 6.331, 21.47], ["Cu", 2.529, 1.264, 21.465], ["Cu", 2.507, 3.783, 21.47], ["Cu", 6.325, 0.005, 23.278], ["Cu", 6.325, 2.524, 23.278], ["Cu", 6.335, 5.057, 23.274], ["Cu", 1.261, 0.004, 23.269], ["Cu", 1.261, 2.524, 23.269], ["Cu", 1.261, 5.057, 23.283], ["Cu", 3.782, 0.005, 23.278], ["Cu", 3.782, 2.524, 23.278], ["Cu", 3.771, 5.057, 23.274], ["Cu", -0.002, 1.264, 25.067], ["Cu", -0.003, 3.79, 25.064], ["Cu", -0.003, 6.324, 25.064], ["Cu", 2.524, 1.264, 25.067], ["Cu", 2.524, 3.79, 25.064], ["Cu", 2.524, 6.324, 25.064], ["Cu", 5.054, 1.264, 25.066], ["Cu", 5.053, 3.796, 25.059], ["Cu", 5.053, 6.318, 25.059], ["O", 5.055, 3.668, 18.788], ["O", 2.617, 5.057, 18.019], ["O", 5.055, 6.445, 18.789], ["O", 7.493, 5.057, 18.021]]}, "run_times": ["r²SCAN relaxation of a bulk crystal, in our DFT code (1 atoms): 12 s on 16 vCPUs (Intel Xeon).", "r²SCAN relaxation of the bulk crystals on their common plane lattice, in our DFT code (1 atoms): 8 s on 16 vCPUs (AMD EPYC).", "search for the stack's forms with the learned potentials PET-MAD-XS and PET-MAD, 4 runs (130 atoms): 1,465 to 3,463 s each on 16 vCPUs (AMD EPYC, Intel Xeon).", "r²SCAN relaxation of the stack, in our DFT code, 12 runs (127 to 130 atoms): 445 to 3,610 s each on 16 vCPUs (AMD EPYC, Intel Xeon, Intel Xeon 6975P-C, Intel Xeon Platinum 8488C).", "r²SCAN single point of a strained bulk crystal, in our DFT code (1 atoms): 15 s on 16 vCPUs (Intel Xeon 6975P-C).", "r²SCAN single point, in our DFT code, 3 runs (130 atoms): 62 to 76 s each on one H100.", "search for the weakest cut with the learned potentials PET-MAD-XS and PET-MAD, 2 runs (130 atoms): 199 to 387 s each on 16 vCPUs (AMD EPYC, Intel Xeon).", "r²SCAN relaxation of one of the parted halves, in our DFT code, 12 runs (64 to 66 atoms): 89 to 379 s each on 16 vCPUs (AMD EPYC, Intel Xeon).", "r²SCAN single point, in our DFT code, 2 runs (65 atoms): 786 to 4,137 s each on 16 vCPUs (AMD EPYC, Intel Xeon).", "PBEsol relaxation of a bulk crystal, in our DFT code (1 atoms): 8 s on 16 vCPUs (AMD EPYC).", "PBEsol single point, in our DFT code, in which at least one calculation stopped for want of memory: 806 s on 16 vCPUs (Intel Xeon).", "PBEsol single point, in our DFT code (65 atoms): 321 s on 32 vCPUs (Intel Xeon).", "RPBE relaxation of a bulk crystal, in our DFT code (1 atoms): 8 s on 16 vCPUs (Intel Xeon).", "RPBE single point, in our DFT code, in which at least one calculation stopped for want of memory, 2 runs: 383 to 539 s each on 16 vCPUs (AMD EPYC).", "RPBE single point, in our DFT code, 2 runs (65 to 130 atoms): 24 to 66 s each on one H100.", "PBEsol single point, in our DFT code (65 atoms): 471 s on 16 vCPUs (AMD EPYC).", "RPBE single point, in our DFT code (65 atoms): 674 s on 32 vCPUs (Intel Xeon).", "PBEsol single point, in our DFT code (130 atoms): 34 s on one H100.", "r²SCAN transmission in our DFT code, 3 runs (220 atoms): 1,210 to 3,275 s each on 32 vCPUs (AMD EPYC, Intel Xeon).", "PBEsol transmission in our DFT code (220 atoms): 2,683 s on 32 vCPUs (Intel Xeon).", "LAK transmission in our DFT code, in which at least one calculation stopped for want of memory (220 atoms): 491 s on 32 vCPUs (AMD EPYC).", "LAK transmission in our DFT code (220 atoms): 1,513 s on 32 vCPUs (AMD EPYC)."]}